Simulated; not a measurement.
{"formula": "CrCl2", "space_group": "Pnnm", "property": "Bader charges", "method": {"name": "r²SCAN+U (U = 1 eV on Cr), with Bader's analysis of the density", "program": "our DFT code", "known_error": "In our tests on over 100 crystals, our DFT code's and VASP's mean charges of an element differed by 0.01 e in the median, and by about 0.3 e at most, in perchlorates, where our DFT code's match a calculation with all the electrons."}, "notes": ["A Bader charge is not an oxidation state: in a salt it's usually smaller, and in an alloy it also counts how the atoms share the space.", "Our own script averages the atoms' charges, and gives any maximum of the density on a bond between two like atoms of a non-metal or metalloid to those atoms.", "The remaining notes are on the crystal's structure and ground state.", "In our tests on five chlorides and bromides, the gap in r²SCAN with a U was up to 1.5 eV too narrow.", "r²SCAN+U can choose the wrong magnetic order, or give one to a crystal that really has none."], "caution": "The crystal's structure or ground state is in some doubt; see the notes after the results.", "structure": {"cell": {"a": 6.046, "b": 6.71, "c": 3.472}, "sites": [["Cr", "2a", 0, 0, 0], ["Cl", "4g", 0.2765, 0.3607, 0]], "relaxed_in": "r²SCAN+U (U = 1 eV on Cr)", "starting_structure": "a measured one from the Crystallography Open Database"}, "values": {"mean_charges_e": {"Cr": 1.38, "Cl": -0.69}, "mean_basin_volumes_Å3": {"Cr": 12.2, "Cl": 29.0}}, "ground_state": {"method": "r²SCAN+U", "program": "our DFT code", "energy_above_hull_meV_per_atom": 0, "magnetic_order": "antiferromagnetic"}, "notes_on_the_results": {"notes": ["The remaining notes are on the crystal's structure and ground state.", "The lowest calculated mixture of competing phases rests on the fitted energy of Cr, with which that metal's compounds are usually off by 0.1 eV for each of its atoms, and seldom by over 0.3. Alloys and other metal-rich compounds of Cr are left out in r²SCAN+U, and one of them might lower the mixture.", "In its magnetic order, a distortion strains the crystal by up to 0.6%, which is averaged out in the structure that is given."]}, "run_times": {"this_property": ["Our DFT code, r²SCAN+U single point with Bader charges (12 atoms, 128 k-points, spin-polarised): 16 s on 16 vCPUs (AMD EPYC)."]}}